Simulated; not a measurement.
{"formula": "BaCuO2(O2)", "space_group": "P-1", "property": "lattice thermal conductivity", "of": {"temperature_K": 600}, "method": {"name": "the phonons' Boltzmann equation with three-phonon, four-phonon and isotope scattering but none by spins, and wave-like tunnelling between branches, on forces from r²SCAN", "program": "The DFT code, phono3py 4.13 and FourPhonon 1.3, with our own scripts for the force constants", "known_error": "In our tests near 300 K, some in PBEsol, crystals that were too anharmonic for this method or had imaginary modes came out at 0.3 to 4 times the measured value."}, "notes": ["The crystal is taken as perfectly ordered, and any mixing of its elements on one kind of site, as in a solid solution, would usually lower the conductivity, and greatly if their masses differ widely.", "The forces are those of the antiferromagnetic state that was calculated, at 0 K. Heat that the spins carry is left out, and so is their scattering of phonons. That scattering would lower the lattice's part, above all where the spins are disordered. In our test at 300 K, MnF₂, MnO and MnTe, and NiO and Fe₂O₃ with a U, came out at 0.7 to 1.4 times their measured conductivities, but Cr₂O₃ at 3.4 times.", "Wavevectors q are in the reciprocal axes of the conventional cell.", "The remaining notes are on the crystal's structure and ground state.", "Where the moments lie on non-metals, the gap in r²SCAN can be far narrower than a hybrid functional's.", "r²SCAN can choose the wrong magnetic order, or give one to a crystal that really has none."], "caution": "Some of these results are doubtful; see the notes after them.", "values": {"conductivity_W_per_m_K": null}, "structure": {"cell": {"a": 4.626, "b": 5.967, "c": 6.835, "alpha": 72.58, "beta": 86.85, "gamma": 85.14}, "sites": [["Ba", "2i", 0.22, 0.0949, 0.2058], ["Cu", "2i", 0.1868, 0.3914, 0.6494], ["O", "2i", 0.0675, 0.6947, 0.5058], ["O", "2i", 0.2622, 0.0988, 0.8063], ["O", "2i", 0.3229, 0.6162, 0.1267], ["O", "2i", 0.4649, 0.518, 0.7711]], "relaxed_in": "r²SCAN", "starting_structure": "a calculated one from the Alexandria database"}, "ground_state": {"method": "r²SCAN", "program": "dft", "energy_above_hull_meV_per_atom": 83, "magnetic_order": "antiferromagnetic"}, "notes_on_the_results": {"notes": ["The conductivity isn't settled, since the calculation gives its phonons a mean width of 11.0% of their frequencies, which is too wide for the method, whose limit is 8%. That width may be the method's error, since the crystal has stiff bonds, with phonons up to 1178 cm⁻¹, and where such bonds swing, as in a molecular ion, this method can overstate four-phonon scattering. Without four-phonon scattering, whose calculated rates are unsure once they are so high, the mean width would be 4.3%. The fitted force constants give no imaginary phonon.", "The solution itself came to 1.48 W/(m K), as a mean over directions. That and the figures below may be far off, and count as no values. In our tests, crystals that were too anharmonic mostly came out at 0.4 to 0.9 times their measured conductivities, but CuI at 4 times. The force constants were fitted to the forces in 142 randomly displaced supercells, with Born charges found by perturbation theory with PBEsol, on the crystal as relaxed in that.", "By direction, the solution came to 1.49 W/(m K) along a, 1.47 along b and 1.33 along c, and its principal values are 1.04, 1.38 and 2.03. The lowest lies 36° from c.", "The heat capacity is 2.57 MJ/(m³ K). In displacements as large as classical thermal motion's, the cubic forces are 27% of the harmonic ones. The strongest bonds set that figure, which says little of a loosely held atom. Over all the modes, most of which carry little heat, the phonons' widths are on average 11.0% of their frequencies, and would be 4.3% without four-phonon scattering. Four-phonon collisions make 20% of the scattering of those that carry the heat.", "Half of the heat is carried by phonons below 38 cm⁻¹, and nine tenths below 101, in a spectrum that reaches 1178 and whose widest gap runs from 699 to 1139. Half is carried by free paths of over 10 nm, in modes that hold 0.81% of the heat capacity. Half is carried by phonons that are faster than 2.2 km/s, and half by those that live longer than 4.1 ps. These medians follow whichever modes still carry the heat, so more scattering can raise them.", "By frequency, in steps of 20 cm⁻¹ from zero, the shares of the heat are 18, 34, 24, 8, 5, 3, 1 and 1%, with 5% above 160. By branch, counted from the lowest at each wavevector, the first 6 carry 30, 30, 22, 4, 3 and 2%, and the other 30 together 10%.", "These are the 8 modes with the largest shares of the heat on this mesh of 693 wavevectors, each with its number of equivalent wavevectors, its frequency, speed and lifetime, and their joint share: branch 2 at q = (1/11, 0, 0), ×2, 16 cm⁻¹, 3.0 km/s, 24 ps, 2.4%; branch 3 at q = (0, 0, 1/7), ×2, 26 cm⁻¹, 3.8 km/s, 13 ps, 2.3%; branch 3 at q = (1/11, 0, 0), ×2, 24 cm⁻¹, 3.7 km/s, 15 ps, 2.2%; branch 3 at q = (0, 1/9, 0), ×2, 30 cm⁻¹, 4.6 km/s, 10.0 ps, 2.2%; branch 2 at q = (0, 0, 1/7), ×2, 18 cm⁻¹, 3.2 km/s, 15 ps, 1.8%; branch 2 at q = (0, 1/9, 0), ×2, 17 cm⁻¹, 2.8 km/s, 22 ps, 1.8%; branch 1 at q = (0, 1/9, 0), ×2, 12 cm⁻¹, 2.3 km/s, 27 ps, 1.5%; branch 1 at q = (1/11, 0, 0), ×2, 14 cm⁻¹, 2.6 km/s, 18 ps, 1.4%. The modes nearest Γ also stand for the longer waves that the mesh misses, so their shares, and those of the lowest frequencies, depend on the mesh. The four-phonon rates are sampled at random, so the lifetime and share of a mode that is scattered mostly that way can be far off.", "It would be 21% higher without four-phonon scattering, the same with one isotope of each element, and the same by relaxation times, which treat every collision as resisting the flow. Tunnelling between modes gives 27% of it, or 0.40 W/(m K), which is left out of the shares of the heat above. Our own correction for the longest sound waves, which phono3py's mesh samples poorly, gives 10% of the conductivity. In grains of 100 nm, whose walls scatter every phonon, it is 1.31 W/(m K), or 89% as much. Of the heat in those grains, tunnelling aside, half is carried below 43 cm⁻¹ and nine tenths below 109, and the lowest three branches carry 78%. With the bulk crystal's tunnelling, the conductivity within such a grain is 1.33 W/(m K) along a, 1.28 along b and 1.17 along c. Tunnelling isn't calculated again for the mean values without four-phonon scattering, with one isotope of each element and in grains, but is held at 0.40 W/(m K).", "By the fitted force constants, the lowest optical mode at Γ is 74 cm⁻¹, with 79% of its kinetic energy on Ba and 11% on Cu; and the lowest mode of the waves that double the cell, at q = (0, 1/2, 1/2), is 28 cm⁻¹, with 42% of its kinetic energy on Ba, 29% on O and 29% on Cu. Under 40 cm⁻¹ the fit can be off by tens of cm⁻¹, and can hide a weak instability.", "At 600 K its phonons are strongly damped. Heat then also shifts their frequencies, which is left out, and can change the value by a third or more. The widths and the four-phonon share may be too high, and the conductivity too low, since the crystal has stiff bonds, with phonons up to 1178 cm⁻¹, and where such bonds swing, as in a molecular ion, this method can overstate four-phonon scattering.", "A separate calculation of its harmonic spectrum, by frozen waves, found no imaginary mode at its own wavevectors."]}, "run_times": {"this_property": ["Drawing of randomly displaced supercells: 2 s on 4 vCPUs (Intel Xeon).", "r²SCAN single point, 146 runs (spin-polarised): from 14 s (36 atoms, 12 k-points) to 76 s (60 atoms, 3×3×3 k-mesh) on 16 vCPUs (AMD EPYC), summing to 66 min.", "PBEsol single point, 2 runs (12 atoms): 22 s (216 k-points) and 28 s (60 k-points, spin-polarised) on 4 vCPUs (AMD EPYC).", "PBEsol single point (12 atoms, 288 k-points): 8 s on 16 vCPUs (AMD EPYC).", "PBEsol relaxation, 3 runs (12 atoms): from 8 s (120 k-points, 2 steps) to 48 s (112 k-points, spin-polarised, 15 steps) on 16 vCPUs (AMD EPYC), summing to 93 s.", "PBEsol single point with band energies (12 atoms, 128 k-points, bands at 359 k-points): 14 s on 16 vCPUs (AMD EPYC).", "PBEsol single point with band energies, 2 runs (12 atoms, 128 k-points): 18 s (bands at 30 k-points) and 19 s (bands at 37 k-points) on 4 vCPUs (AMD EPYC).", "PBEsol DFPT permittivity and Born charges with their ground state (12 atoms, 216 k-points, further k-points of its own for the field's response): 23 s on 16 vCPUs (AMD EPYC).", "phono3py and FourPhonon, phonon Boltzmann transport with three-phonon scattering and randomly sampled four-phonon processes, after a fit of force constants to given forces (12 atoms, 693 three-phonon q-points): 8.4 min on 16 vCPUs (Intel Xeon).", "Together these used 21 vCPU-hours."]}}